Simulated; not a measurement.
{"formula": "K2ZnCl4", "space_group": "Pna2_1", "property": "surface energy and band edges", "of": {"face": "(1 1 0)", "termination": "Cl, with Cl at 1.14 Å and Zn at 1.85 Å beneath it as cut"}, "method": {"name": "r²SCAN+rVV10 on a slab", "program": "dft"}, "notes": ["The cut isn't flat, but goes round some atoms.", "The cut breaks 15.0 K–Cl (3.08 to 3.79 Å) bonds per nm², for the two new faces together.", "The slab is bare and stoichiometric. A learned potential (PET-OMat) chose its cut and starting positions, from which r²SCAN+rVV10 relaxed it, with its middle held.", "The remaining notes are on the crystal's structure and ground state.", "The gap of a halide in r²SCAN+rVV10 is typically 25 to 35% too narrow, by our tests."], "caution": "Some of these results are doubtful; see the notes after them.", "values": {"surface_energy_J_per_m2": null, "ionisation_energy_eV": null, "electron_affinity_eV": null}, "structure": {"cell": {"a": 8.83, "b": 12.405, "c": 7.012}, "sites": [["K", "4a", 0.0192, 0.1787, 0], ["K", "4a", 0.1156, 0.4304, 0.4989], ["Zn", "4a", 0.2162, 0.0746, 0.4978], ["Cl", "4a", 0.0362, 0.9205, 0.9932], ["Cl", "4a", 0.1766, 0.6534, 0.7417], ["Cl", "4a", 0.1861, 0.4051, 0.9982], ["Cl", "4a", 0.1785, 0.6542, 0.2541]], "relaxed_in": "r²SCAN+rVV10", "starting_structure": "a calculated one from the Materials Project", "slab": {"atoms": 84, "thickness_A": 21.6, "surface_cell": {"a": 7.01, "b": 15.23, "gamma": 90.0}}}, "ground_state": {"method": "r²SCAN+rVV10", "program": "dft", "energy_above_hull_meV_per_atom": 8, "magnetic_order": "none"}, "notes_on_the_results": {"notes": ["More than 3.5 Å below the face, neighbouring atoms move 1.7 Å against each other as the slab relaxes, so it may no longer be a piece of this crystal. So its figures are unreliable, and none is given as a value.", "The remaining notes are on the crystal's structure and ground state.", "The crystal's structure is within 0.1 Å of space group Pnma.", "The crystal lies 8 meV per atom above another structure of this formula, in space group Pna2_1."], "on_the_method": {"known_error": "None applies, since it gives no value."}}, "run_times": {"this_property": ["The learned potential PET-OMat, first guess at the structure, which DFT may not use (28 atoms): 9 s on 4 vCPUs (AMD EPYC).", "The learned potential PET-OMat, screening and relaxations of candidate slabs, 5 runs: from 2.6 min (at most 128 atoms, 1 face) to 19 min (at most 128 atoms, 14 faces) on 16 vCPUs (AMD EPYC), summing to 37 min.", "r²SCAN+rVV10 relaxation in a fixed cell, 9 runs (6 k-points, cell with vacuum): from 19 s (28 atoms, 5 steps) to 2.9 min (84 atoms, 5 steps) on 16 vCPUs, summing to 11 min.", "r²SCAN+rVV10 single point, 13 runs: from 10 s (28 atoms, 24 k-points) to 50 s (84 atoms, 6 k-points, cell with vacuum) on 16 vCPUs, summing to 6.3 min.", "r²SCAN+rVV10 single point, 3 runs (28 atoms): from 33 s (4 k-points, cell with vacuum) to 35 s (18 k-points) on 4 vCPUs (Intel Xeon), summing to 1.7 min.", "r²SCAN+rVV10 single point with band energies, 4 runs (cell with vacuum): from 78 s (56 atoms, 9 k-points, bands at 20 k-points) to 3.1 min (84 atoms, 6 k-points, bands at 14 k-points) on 16 vCPUs, summing to 8.8 min.", "r²SCAN+rVV10 single point with band energies, 2 runs (28 atoms, bands at 1 k-point): 18 s (8 k-points) and 20 s (12 k-points) on 4 vCPUs (AMD EPYC).", "HSE06 single point (28 atoms, 8 k-points): 21 s on 32 vCPUs (AMD EPYC).", "HSE06 single point, 2 runs (cell with vacuum): 32 s (28 atoms, 4 k-points) and 76 s (56 atoms, 2 k-points) on 16 vCPUs (AMD EPYC).", "Together these used 18 vCPU-hours.", "These runs were for 6 cuts of its faces together."]}}